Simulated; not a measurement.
{"formula": "NaAlH2", "space_group": "Pm", "property": "spin–orbit splittings at the band edges", "method": {"name": "r²SCAN with spin–orbit coupling", "program": "dft", "known_error": "In our tests on 11 semiconductors with no atom heavier than tellurium, r²SCAN's split-off energies were typically 5% under the measured ones (in Carrier and Wei, arXiv:cond-mat/0403409), while its gaps are usually too narrow, and its spin splittings have had only one test against measurement (Sakano et al., arXiv:1205.3005)."}, "notes": ["The bands, and so the gap, were made self-consistent with spin–orbit coupling, with no atom moved.", "Coordinates of k are in the reciprocal axes of the conventional cell."], "structure": {"cell": {"a": 4.89, "b": 4.488, "c": 6.154, "beta": 113.06}, "sites": [["Na", "1a", 0, 0, 0], ["Na", "1b", 0.3396, 0.5, 0.6081], ["Al", "1a", 0.6908, 0, 0.3942], ["Al", "1b", 0.5491, 0.5, 0.1609], ["H", "1a", 0.0607, 0, 0.4855], ["H", "1a", 0.6386, 0, 0.6437], ["H", "1b", 0.2181, 0.5, 0.9372], ["H", "1b", 0.7557, 0.5, 0.0026]], "relaxed_in": "r²SCAN", "starting_structure": "a calculated one from the Alexandria database"}, "values": {"r²SCAN_gap_without_the_coupling_eV": 0.96, "r²SCAN_gap_with_the_coupling_eV": 0.96, "valence_top_at": "near k = (0.56, 0, −0.28)", "conduction_bottom_at": "zone-boundary point k = (0.5, 0.5, −0.5)", "valence_spin_splitting_meV": 0, "conduction_spin_splitting_meV": 0, "conduction_spin_splitting_coefficient_α_eV_Å": "under 0.05"}, "ground_state": {"method": "r²SCAN", "program": "dft", "energy_above_hull_meV_per_atom": 69, "magnetic_order": "none"}, "notes_on_the_results": {"notes": ["Without the coupling, neither edge is a threefold level that lies clear of the other bands, so no split-off energy is given.", "Spins at the valence edge: the band's two branches lie within 1 meV of each other. The edge is a valley away from the k-points at which time reversal makes them meet, so it has no linear coefficient.", "Spins at the conduction edge: the band's two branches lie within 1 meV of each other. Near the zone-boundary point k = (0.5, 0.5, −0.5) they have no splitting that is linear in k, or one with a coefficient under 0.05 eV Å. The fit gives about 0.005, which is too small to be resolved here.", "The remaining notes are on the crystal's structure and ground state.", "At its size, the gap in r²SCAN is typically 20 to 40% too narrow, by our tests, and can be under half the real one."]}, "run_times": {"this_property": ["r²SCAN+SOC single point with band energies (8 atoms, 120 k-points, with a search for the band edges over many further k-points): 23 s on 16 vCPUs (Intel Xeon)."]}}